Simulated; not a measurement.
{"property": "capture of carriers at a defect's level", "host": "anatase TiO₂", "formula": "TiO2", "space_group": "I4_1/amd", "defect": "vanadium (V, which isn't a vacancy) on a site of Ti", "symbol": "V_Ti", "level": "(0/-1)", "series": ["Capture at the levels of V_Ti in anatase TiO₂", "Capture at the (0/-1) level of V_Ti in anatase TiO₂, alone and with a neighbouring defect", "Capture at the (0/-1) level of defects on a site of Ti in anatase TiO₂", "Capture at the (0/-1) level of V on a cation's site, in several hosts"], "method": "Every value is calculated by DFT, and not measured, in our plane-wave PAW DFT code. Each is under its method's name: the screened hybrid HSE06; DD-r²SCAN, which is r²SCAN with a share of 1/ε∞ = 0.166 of unscreened exact exchange; the middle-range hybrid HISS; or plain r²SCAN, whose gap is too narrow. The cell has 162 sites, on r²SCAN's lattice, with one mean-value k-point and smooth cutoffs centred on 510 eV (HSE06 and HISS) and 540 eV (DD-r²SCAN and r²SCAN). Each charge's start came from a search of many sites, shapes and spins in r²SCAN and HSE06. HSE06 relaxed those starts. To find two states that a downhill path joins, one charge's structure is then given the other charge and relaxed. Each method relaxed both states at those spins, and followed each along the line through the minima, with closed shells kept unpolarised. Lower electronic states were searched for at both minima's structures, and not at the other points. The points take a looser SCF tolerance than the default, which moved a test's energy by under 0.2 meV. Where the carrier leaves its orbital on the defect, the difference of the two curves is extended as a straight line. Levels have Kumagai and Oba's correction (Phys. Rev. B 89, 195205), and count from that method's own band edges. The ions beyond the cell are added, as a second vibration that a point charge displaces, to the relaxation energies, Huang–Rhys factors, light, barriers and cross-sections. Cross-sections follow Alkauskas, Yan and Van de Walle (Phys. Rev. B 90, 075202), on each method's anharmonic curves. All take HSE06's electron–phonon coupling with the bands within 26 meV of the edge, uncorrected for the cell's charge, and a point charge's Sommerfeld factor at HSE06's harmonic mean mass. That analysis is by our own code. There is no spin–orbit coupling, dispersion term, vibrational entropy or narrowing of the gap by vibrations.", "lab_check": {"result": "This kind missed most of the marks that were set before it was compared with measurements. Only its levels passed. The figures are HSE06's, mostly for Si, Ge and GaN, and no gate oxide or silicon nitride was checked.", "levels": "Passed in HSE06 and DD-r²SCAN, and missed in the other two. 55 of 57 were found, and missed by 0.13 eV on average (10% of the gap), and by up to 0.67. DD-r²SCAN's missed by 0.13, HISS's by 0.18 and r²SCAN's by 0.28. Differences within a host missed by 0.14 eV, which is 90% of their mean size, though those over 0.2 eV had the right sign in 93% of pairs. The only three in oxides (Ga₂O₃ and ZnO) were all about 0.4 eV too shallow (34 to 71% of their depth). HSE06's gaps of GaN and AlN are 8% too narrow, and the other hybrids' 5 to 16% too wide. Oxides' gaps may be further off.", "relaxation_energies": "Missed. 20 were too large by 0.17 eV on average (53% of the measured mean), as an offset and not a factor, and the other hybrids' were larger still. In GaN about 0.07 eV of that comes from how the measured ones are defined. Changes within a host were good to 28%, and those over 0.1 eV had the right sign in 96% of pairs. Ten phonon energies were 37% too low, largely as they leave out the ions beyond the cell.", "light": "Missed. All 16 energies were too low, by 0.45 eV on average (17%; DD-r²SCAN's missed by 12% and HISS's by 11%) and by up to 1.3 in ZnO, though changes over 0.2 eV within a host all had the right sign. Ten widths in GaN were within 11% on average, but their order was unreliable.", "cross_sections": "Missed badly. 30 of 44 got a value. The 16 that release under three times their relaxation energy were off by a median factor of 10, and by up to 10⁵. The other 14 were off by a median factor of about 6,000, and by up to 10¹⁰ or more, nearly all too low, as were all 7 at attractive centres.", "barriers": "Missed. The cross-sections' own had a value for only 11, which missed by 0.02 eV on average, or as much as their size. Of the 16 classical barriers on the curves, 8 were under 0.1 eV, and the rest were 0.12 to 2.3 eV. So a high barrier or a small cross-section here doesn't show that the real capture is slow."}, "known_error": "A random sample, of 69 levels of 25 defects, was repeated in HSE06 in a cell about twice as large, at one k-point. In gaps over 2 eV the levels moved by 0.3% of the gap on average, the relaxation energies by 1.5% of their mean and the barriers by 5% of theirs. In narrower gaps those were 1.3%, 7% and 27%, the last mostly in a few cases. Cross-sections typically moved under twofold, but at worst by over 10⁵ (in Ge). By the later, fuller set of those repeats, about one in nine distances between the minima, and one in seven Huang–Rhys factors, moved by 10% or more. Searching 26 crossings in all coordinates changed their barriers by about 20% of their mean, and lowered 5 by over 0.1 eV. In a small cell, VASP's HSE06 repeated 172 sums of the two relaxation energies to 0.3% of their mean in the wider gaps, and to 0.5% in the narrower. In one more it ended in another electronic state, and was 55% higher. A barrier that rests on an extended curve is rough. Searching 47 defects again, with three times the random moves, found a state that was over 0.1 eV lower at 5 of their 154 stable charges (3%), all in oxides.", "definitions": "Q is the mass-weighted distance along the straight line from the higher charge's minimum (x = 0) to the lower's (x = 1). A charge's relaxation energy is its energy at the other's structure above its own minimum. Its phonon energy is from the cell's curvature along Q about that minimum, and its Huang–Rhys factor counts the phonons in its relaxation. A barrier on the curves is the least classical energy at which the two states meet, with the carrier at its band's edge. Tunnelling or a crossing off the line can make a real activation energy far lower, and a repulsive centre's field adds to it. Marcus's is (released − λ)²/4λ, for the mean relaxation energy λ, where the two are within twofold. A capture is inverted if it releases more than the final charge's relaxation energy. Light's energies are vertical ones, between the level and that band's edge. They're given where they lie in the gap and both charges keep the carrier on the defect, and don't show that it glows. A width is at half height, for a Gaussian. It takes one vibration along the line for all those in the cell, and so is narrower than they would give wherever soft and stiff ones both take part. A cross-section is for direct capture by many phonons alone, into one final structure, and is the coefficient over √(3kT/m), with the density-of-states mass. It leaves out capture through excited or hydrogen-like states, other vibrations, Auger capture and light, so a real one can be far larger. The carrier is taken to be in its band, though many oxides trap holes by themselves. A host's atom between the sites, with an empty site beside it, has sometimes just swung aside by about 1 Å, with its bonds whole. A small v is a vacancy.", "notes_with_values_in_HSE06_unless_they_name_another_method": ["In this host HSE06 traps a hole with no defect, about 0.51 eV from its band's edge. So a defect binds one only by as much as its level is deeper than that.", "Some of these results are doubtful; see the notes after them."], "band_gap_eV": {"HSE06": 3.68, "DD-r²SCAN": 3.97, "HISS": 4.47, "r²SCAN": 2.52}, "level_above_valence_band_eV": {"HSE06": 2.95, "DD-r²SCAN": 3.02, "HISS": 3.15, "r²SCAN": 2.43}, "distance_between_the_minima_u½Å": {"HSE06": 1.58, "DD-r²SCAN": 1.55, "HISS": 1.53, "r²SCAN": 1.33}, "longest_move_of_an_atom_Å": {"HSE06": 0.11, "DD-r²SCAN": 0.11, "HISS": 0.12, "r²SCAN": 0.09}, "part_of_each_relaxation_energy_from_ions_beyond_the_cell_eV": 0.24, "states": [{"charge": 0, "net_spin_μB": 1, "structure_in_HSE06": "One V lies on a 6-fold site of Ti, with 6 O at 1.76 to 2.08 Å.", "relaxation_energy_eV": {"HSE06": 0.96, "DD-r²SCAN": 0.95, "HISS": 1.08, "r²SCAN": 0.64}, "phonon_energy_meV": {"HSE06": 52, "DD-r²SCAN": 53, "HISS": 58, "r²SCAN": 45}, "Huang_Rhys_factor": {"HSE06": 16.0, "DD-r²SCAN": 16.0, "HISS": 17.0, "r²SCAN": 11.0}}, {"charge": -1, "net_spin_μB": 2, "structure_in_HSE06": "One V lies on a 6-fold site of Ti, with 6 O at 1.93 to 2.08 Å.", "relaxation_is_a_rough_one_from_an_extended_curve_in": "r²SCAN", "relaxation_energy_eV": {"HSE06": 0.99, "DD-r²SCAN": 0.98, "HISS": 1.2, "r²SCAN": 0.56}, "phonon_energy_meV": {"HSE06": 52, "DD-r²SCAN": 53, "HISS": 58, "r²SCAN": 41}, "Huang_Rhys_factor": {"HSE06": 17.0, "DD-r²SCAN": 16.0, "HISS": 19.0, "r²SCAN": 10.0}}], "electron_capture": {"reaction": "V_Ti(0) + e⁻ → V_Ti(-1)", "centre": "neutral", "energy_released_eV": {"HSE06": 0.72, "DD-r²SCAN": 0.95, "HISS": 1.32, "r²SCAN": 0.09}, "barrier_rests_on_an_extended_curve_in": "HISS and r²SCAN", "barrier_on_the_curves_eV": {"HSE06": 0.02, "DD-r²SCAN": 0.0, "HISS": 0.0}, "Marcus's_barrier_eV": {"HSE06": 0.02, "DD-r²SCAN": 0.0, "HISS": 0.01, "r²SCAN": 0.11}, "emitted_light_eV": {"HISS": 0.12}, "absorbed_light_that_frees_the_carrier_eV": {"HSE06": 1.68, "DD-r²SCAN": 1.9, "HISS": 2.4, "r²SCAN": 0.73}, "direct_multiphonon_cross_section_at_300_K_cm²": {"HSE06": 2.1e-14, "DD-r²SCAN": 4e-14, "HISS": 3.2e-14, "r²SCAN": 8.5e-16}, "its_range_among_the_hybrids_in_decades": 0.3, "in_HSE06": {"coupling_eV_per_u½Å": 0.088, "coupling_taken_at": "V_Ti(-1)", "Sommerfeld_factor_at_300_K": 1.0, "coefficient_at_300_K_cm³_per_s": 2.7e-07, "cross_section_cm²": {"150 K": 3.1e-14, "450 K": 1.7e-14}, "its_activation_energy_near_300_K_eV": -0.01}}, "hole_capture": {"reaction": "V_Ti(-1) + h⁺ → V_Ti(0)", "centre": "attractive", "energy_released_eV": {"HSE06": 2.95, "DD-r²SCAN": 3.02, "HISS": 3.15, "r²SCAN": 2.43}, "barrier_rests_on_an_extended_curve_in": "HSE06, DD-r²SCAN, HISS and r²SCAN", "Marcus's_barrier_eV": {"HSE06": 1.0, "DD-r²SCAN": 1.09, "HISS": 0.88, "r²SCAN": 1.4}, "emitted_light_eV": {"HSE06": 2.0, "DD-r²SCAN": 2.07, "HISS": 2.07, "r²SCAN": 1.79}, "its_width_at_0_K_eV": {"HSE06": 0.55, "DD-r²SCAN": 0.55, "r²SCAN": 0.47}, "absorbed_light_that_frees_the_carrier_eV": {"HISS": 4.35}, "doubts_on_the_cross_section": "In HSE06 the capture releases over three times its relaxation energy, where one vibration gives far too little, and other routes usually take over. With the coupling at V_Ti(-1) instead, HSE06 gives 2.5e-24 cm². An attractive centre often captures much faster through its hydrogen-like states.", "direct_multiphonon_cross_section_at_300_K_cm²": {"HSE06": 5e-23, "DD-r²SCAN": 1.7e-23, "HISS": 3.9e-22, "r²SCAN": 2.4e-23}, "its_range_among_the_hybrids_in_decades": 1.4, "in_HSE06": {"coupling_eV_per_u½Å": 0.019, "coupling_taken_at": "V_Ti(0)", "Sommerfeld_factor_at_300_K": 4.2, "coefficient_at_300_K_cm³_per_s": 4.8e-16, "cross_section_cm²": {"150 K": 2.3e-23, "450 K": 2.6e-22}, "its_activation_energy_near_300_K_eV": 0.07}}, "agreement_between_methods": {"the_level_lies": {"in the gap's upper half": "HSE06, DD-r²SCAN, HISS and r²SCAN"}, "the_lower_barrier_on_the_curves_is": {"the electron's": "HSE06, DD-r²SCAN, HISS and r²SCAN"}, "the_electron's_capture_is": {"not inverted": "HSE06, DD-r²SCAN and r²SCAN", "inverted": "HISS"}, "the_hole's_capture_is": {"inverted": "HSE06, DD-r²SCAN, HISS and r²SCAN"}, "range_of_λ_among_the_hybrids_as_percent_of_its_mean": 17}, "atoms_in_HSE06": {"orbital_that_takes_the_carrier": "By Löwdin's projections at x = 0.5 and one k-point, which can make like atoms differ, it has 73% on V1 (mostly d), and 1% on the half of the atoms that is furthest from the defect.", "bonds_and_near_distances_that_change_most_Å_from_0_to_-1": ["O1–V1 1.763 → 1.968", "Ti2–O1 2.056 → 1.883", "Ti1–O1 2.074 → 1.951", "Ti2–O8 1.867 → 1.969", "O7–Ti1 1.925 → 1.996", "O3–V1 1.946 → 2.011"], "columns": "atom | place at x = 0, in Å from the defect's middle | move to x = 1, in Å | moments at x = 0 and 1, in μB | Bader charges likewise", "nearest_atoms": ["V1 | 0.00 0.00 0.00 | 0.10 0.00 0.02 | 0.93 1.75 | 2.29 2.03", "O1 | -1.71 0.00 0.43 | -0.10 0.00 0.06 | -0.03 0.01 | -1.17 -1.22", "O2 | 0.10 0.00 -1.86 | 0.00 0.00 -0.05 | 0.00 0.00 | -1.19 -1.23", "O3 | 0.13 -1.91 -0.35 | -0.02 -0.06 -0.03 | 0.02 0.03 | -1.20 -1.20", "O4 | 0.13 1.91 -0.35 | -0.02 0.06 -0.02 | 0.02 0.03 | -1.20 -1.21", "O5 | 1.95 0.00 0.47 | 0.06 0.00 0.02 | 0.00 0.01 | -1.21 -1.22", "O6 | 0.09 0.00 2.08 | 0.02 0.00 0.02 | 0.02 0.02 | -1.20 -1.22", "Ti1 | -1.74 0.00 2.50 | -0.01 0.00 -0.06 | 0.00 0.01 | 2.45 2.44", "Ti2 | -3.73 0.00 0.06 | 0.09 0.00 0.02 | 0.00 0.01 | 2.45 2.44", "O7 | -1.78 0.00 4.43 | 0.00 0.00 0.01 | 0.00 0.00 | -1.22 -1.23", "O8 | -5.55 0.00 0.46 | -0.01 0.00 0.02 | 0.00 0.00 | -1.22 -1.23"]}, "curves_in_HSE06": {"columns": "x | Q in u½Å | the cell's energy in eV above its own minimum, of V_Ti(0) | of V_Ti(-1). Brackets mark a point that the curve leaves out, as one charge's electrons are changing their state there or before it, and a dash one that wasn't obtained.", "points": ["-1.50 | -2.37 | 2.646 | –", "-1.16 | -1.84 | 1.440 | –", "-0.81 | -1.28 | 0.636 | –", "-0.43 | -0.68 | 0.163 | (1.069)", "0.00 | 0.00 | 0.000 | 0.750", "0.25 | 0.40 | 0.049 | 0.438", "0.50 | 0.79 | 0.188 | 0.198", "0.75 | 1.19 | 0.410 | 0.050", "1.00 | 1.58 | 0.713 | 0.000", "1.42 | 2.25 | (1.302) | 0.146", "1.85 | 2.92 | – | 0.613", "2.26 | 3.58 | – | 1.418", "2.68 | 4.24 | – | 2.628"]}, "host_crystal": {"primitive_cell_Å": ["-3.7775 0.0000 0.0000", "0.0000 -3.7775 0.0000", "1.8888 1.8888 4.7904"], "supercell_matrix": [[2, -1, 2], [1, -2, -2], [4, 1, 1]], "nearest_image_Å": 12.8, "means_over_directions_in_r²SCAN": {"optical_permittivity": 6.02, "static_permittivity": 47.8, "mean_longitudinal_optical_phonon_meV": 100}, "masses_of_one_band_and_valley_in_HSE06": {"electron": {"density_of_states": 0.86, "harmonic_mean": 0.61}, "hole": {"density_of_states": 1.5, "harmonic_mean": 1.4}}}, "notes_on_the_results": {"notes_with_values_in_HSE06_unless_they_name_another_method": ["In HISS the carrier changes its orbital on the defect between the minima. The curves keep to one orbital, so barriers beyond that change are less sure."]}, "run_times": ["HSE06 relaxation and search for lower electronic states in our DFT code, 3 runs (162 atoms): 44 to 54 s each on one H100.", "HSE06 in our DFT code: both charges' relaxations, the points of both curves, and the searches for lower electronic states (162 atoms): 324 s on one H100.", "HSE06 relaxation of the perfect supercell, and band edges in the primitive cell, in our DFT code (162 atoms): 15 s on one H100.", "HSE06 electron–phonon couplings with the band edges in our DFT code (162 atoms): 248 s on one H100.", "DD-r²SCAN in our DFT code: both charges' relaxations, the points of both curves, and the searches for lower electronic states (162 atoms): 380 s on one H100.", "DD-r²SCAN relaxation of the perfect supercell, and band edges in the primitive cell, in our DFT code (162 atoms): 18 s on one H100.", "HISS in our DFT code: both charges' relaxations, the points of both curves, and the searches for lower electronic states (162 atoms): 382 s on one H100.", "HISS relaxation of the perfect supercell, and band edges in the primitive cell, in our DFT code (162 atoms): 43 s on one H100.", "r²SCAN in our DFT code: both charges' relaxations, the points of both curves, and the searches for lower electronic states (162 atoms): 1,598 s on 32 vCPUs (AMD EPYC 9755).", "r²SCAN relaxation of the perfect supercell, and band edges in the primitive cell, in our DFT code (162 atoms): 27 s on 32 vCPUs (AMD EPYC 9755)."]}